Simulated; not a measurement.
{"formula": "Cs2NpI4Cl2", "space_group": "C2/m", "property": "magnetic ordering temperature, exchange couplings and magnons", "method": {"name": "r²SCAN+U (U = 1 eV on Np) fit to collinear orders' energies, with a classical Monte Carlo", "program": "The DFT code and UppASD 6.0.2", "known_error": "Our tests had too few crystals with such spins to give its error."}, "notes": ["These values belong to the calculated collinear order, which may well not be the real one, and another order would have others.", "The couplings are from the energies of collinear orders, with the relaxed crystal held. 12 runs were made, in cells of up to 36 atoms. The k-meshes have 8 to 18 points.", "The Curie–Weiss temperature is much rougher than an ordering temperature, and can have the wrong sign where couplings compete.", "With the same couplings, quantum spins S would have mean-field and Curie–Weiss temperatures (S + 1)/S times as large as these classical ones.", "With a U the couplings and magnons may still be too strong. Classical spins order too low, which can hide that in the temperature.", "The remaining notes are on the crystal's structure and ground state.", "The ground state's moments on neptunium are the spins alone, without the orbital moments that spin–orbit coupling brings. The real moments on neptunium, and their order, may be quite different, or they may vanish.", "r²SCAN+U can choose the wrong magnetic order, or give one to a crystal that really has none."], "caution": "Some of these results are doubtful; see the notes after them.", "values": {"neel_temperature_K": null}, "structure": {"cell": {"a": 13.666, "b": 8.477, "c": 6.829, "beta": 98.2}, "sites": [["Cs", "4i", 0.3393, 0, 0.7036], ["Np", "2a", 0, 0, 0], ["I", "8j", 0.101, 0.2538, 0.7907], ["Cl", "4i", 0.1478, 0, 0.281]], "relaxed_in": "r²SCAN+U (U = 1 eV on Np)", "starting_structure": "a calculated one from the Alexandria database"}, "ground_state": {"method": "r²SCAN+U", "program": "dft", "energy_above_hull_meV_per_atom": 23, "magnetic_order": "antiferromagnetic"}, "notes_on_the_results": {"notes": ["Because of the f moments of Np, none of the figures below is given as a value.", "They are fitted to E = −Σ J e·e over pairs of unit vectors, so a positive J favours parallel spins. There are 3 couplings, out to 8.5 Å, which take in those of longer bonds. The fit misses the energies by 0.00 meV per spin, where those energies span 0.92 meV per spin. The spins are Np 3.0 μB, by the orders' net moments. Spin–orbit coupling is left out, and the functional describes the f moments of Np badly, so what follows may be far from the truth.", "The chief couplings in meV, each with the first atom's number of such neighbours and how their spins lie: Np–Np −0.07 (2 at 6.83 Å, opposed), −0.05 (4 at 8.04 Å, half opposed), −0.34 (2 at 8.48 Å, opposed).", "All of one atom's couplings add up to: Np +0.82 meV. In such a sum each counts as positive where it favours this order. In the model, parallel spins lie 0.92 meV per spin above this order, with the structure held.", "Cooled in UppASD, the model ends in a spiral or canted state, under 0.01 meV per spin below this order. That gain is 0.6% of the cooled state's energy. In that state the Np–Np pairs at 8.04 Å that are parallel in this order have a mean cosine of +0.17, and the Np–Np pairs at 8.04 Å that are opposed in this order have a mean cosine of −0.30. The gain is under twice what the fit misses its own energies by, so it doesn't show which state is really lower.", "In a classical Monte Carlo (UppASD) the cooled state orders at 1.2 K, against 3.2 K in mean field. That state isn't the collinear order that was calculated, but is nearly level with it and has no net moment either. In one direction its order has next to no stiffness, since its layers or chains are hardly coupled or since couplings cancel, and a lone layer or chain of such spins never quite orders. So the Monte Carlo's figure is only an estimate: the temperature at which the order spreads across the finite sample that was simulated, or across one of its layers. Whether and where the real crystal orders would depend on its anisotropy and on quantum fluctuations, which are left out. The Curie–Weiss temperature is −3.9 K for these classical spins."]}, "run_times": {"this_property": ["r²SCAN+U single point, 12 runs (spin-polarised): from 31 s (18 atoms, 18 k-points) to 3.0 min (36 atoms, 8 k-points) on 16 vCPUs (Intel Xeon), summing to 15 min.", "UppASD, classical Heisenberg Monte Carlo temperature scan with the model's ground state and spin waves (2 spins and 8 couplings per cell, supercells of some thousands of spins): 23 s on 16 vCPUs (AMD EPYC).", "Together these used 4.0 vCPU-hours."]}}